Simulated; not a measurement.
{"material": "Al(111) on Hf-ended HfB₂(0001) (aluminium diboride structure)", "family": "metal films on borides", "design": {"metal": "Al(111)", "substrate": "HfB2(0001):Hf"}, "interface": "Al(111) on Hf-ended HfB₂(0001) (aluminium diboride structure)", "metal_structure": "fcc", "model": "A clean film on a clean face, at 0 K. It is strained to a common cell with at least six of its atoms to a layer, and never to a smaller one or a multiple of that, even where the two lattices match, so it usually meets the face at many different sites. The work of adhesion is the work to part them, or twice the metal's surface energy if that is less. The contact angle follows from it by the Young–Dupré equation.", "method": "r²SCAN+rVV10 with PAW at 450 eV, in the DFT code. The learned potential PET-MAD searched for the face's reconstruction and the film's placing, and DFT relaxed the lowest that it found, with the ceramic's lower half held and the film's outer layers rigid. There is no dipole correction. Each material's crystal and surface energy, and an insulator's band edges, were calculated once beforehand, and aren't among this design's timed runs.", "check_against_measurements": {"summary": "The work of adhesion was compared with published wetting, mostly read at second hand (Samsonov 1973, Passerone 2006 and 2007, and others). Nearly all is of liquid drops, whose works were divided by 0.78, the median ratio of the liquids' measured tensions to the calculated surface energies. On 18 pairs, changes were 1.21 J/m² off, against 1.36 for predicting none. All 18 were calculated to wet fully, though 13 were measured at over 90°, perhaps on oxidised faces. Each value is then twice the metal's surface energy, whatever the substrate. With one disputed pair, Cu on TiB₂, the method is no better than predicting no change. The height is unchecked. Those pairs are all on TiB₂, ZrB₂ and HfB₂, so the other borides are unchecked, as are films of Sb, Bi and compounds.", "properties": {"work of adhesion": {"bar": "missed, with an error in a change of 1.21 J/m² where at most 0.45 was allowed, and 55% of signs right where 80% were needed", "least_change_taken_as_resolved": "1.3 J/m²"}}}, "work_of_adhesion_J_per_m2": 2.06, "work_to_part_J_per_m2": 3.73, "work_to_part_before_sides_relax_J_per_m2": 3.97, "work_to_part_by_PET_MAD_J_per_m2": 3.72, "contact_angle_degrees": 0, "metal_surface_energy_J_per_m2": 1.03, "ceramic_surface_energy_mean_of_both_faces_J_per_m2": 4.41, "first_layer_above_highest_ceramic_atom_angstrom": 2.37, "first_layer_to_nearest_ceramic_atom": {"Al–Hf": {"least_angstrom": 2.77, "mean_angstrom": 2.83}, "Al–B": {"least_angstrom": 4.07, "mean_angstrom": 4.26}}, "area_angstrom2": 59.5, "film_principal_strains": [-0.0207, -0.0207], "angle_as_laid_between_film_shortest_in_plane_bond_and_face_shortest_repeat_degrees": 19.1, "k_mesh": [4, 4, 1], "structure_relaxed_by_PET_MAD": {"cell_angstrom": [[-7.831, 2.713, 0.0], [-6.265, -5.425, 0.0], [0.0, 0.0, 29.054]], "elements": ["Hf", "Hf", "Hf", "Hf", "Hf", "Hf", "Hf", "B", "B", "B", "B", "B", "B", "B", "B", "B", "B", "B", "B", "B", "B", "Hf", "Hf", "Hf", "Hf", "Hf", "Hf", "Hf", "B", "B", "B", "B", "B", "B", "B", "B", "B", "B", "B", "B", "B", "B", "Hf", "Hf", "Hf", "Hf", "Hf", "Hf", "Hf", "B", "B", "B", "B", "B", "B", "B", "B", "B", "B", "B", "B", "B", "B", "Al", "Al", "Al", "Al", "Al", "Al", "Al", "Al", "Al", "Al", "Al", "Al", "Al", "Al", "Al", "Al", "Al", "Al", "Al", "Al", "Al", "Al", "Al", "Al", "Al", "Al", "Al", "Al", "Al", "Al", "Al", "Al", "Al", "Al", "Al", "Al"], "positions_angstrom": [[-10.91, -2.705, 14.051], [-9.373, 0.048, 14.054], [-7.847, -2.75, 14.05], [-6.304, 0.001, 14.054], [-4.701, -2.71, 14.158], [-3.159, 0.04, 14.044], [-7.804, 2.676, 14.06], [-4.704, 0.906, 12.356], [-9.394, -1.799, 12.358], [-7.825, -4.523, 12.358], [-6.261, -1.815, 12.373], [-12.522, -1.799, 12.375], [-3.141, -1.805, 12.373], [-7.829, 0.908, 12.343], [-9.396, -3.614, 12.34], [-7.831, -0.907, 12.358], [-6.254, -3.618, 12.375], [-4.706, -0.91, 12.374], [-10.965, -0.893, 12.376], [-1.57, -0.898, 12.357], [-6.258, 1.813, 12.36], [-10.965, -2.707, 10.623], [-9.4, 0.003, 10.623], [-7.827, -2.711, 10.622], [-6.264, -0.001, 10.622], [-4.699, -2.711, 10.632], [-3.135, -0.0, 10.622], [0.002, 0.005, 10.623], [-4.698, 0.904, 8.891], [-9.397, -1.808, 8.891], [-7.831, -4.521, 8.891], [-6.265, -1.808, 8.891], [-12.529, -1.808, 8.891], [-3.132, -1.808, 8.891], [-7.831, 0.904, 8.891], [-9.397, -3.617, 8.891], [-7.831, -0.904, 8.891], [-6.265, -3.617, 8.891], [-4.698, -0.904, 8.891], [-10.963, -0.904, 8.891], [-1.566, -0.904, 8.891], [-6.265, 1.808, 8.891], [-10.963, -2.713, 7.114], [-9.397, -0.0, 7.114], [-7.831, -2.713, 7.114], [-6.265, -0.0, 7.114], [-4.698, -2.713, 7.114], [-3.132, -0.0, 7.114], [0.0, 0.0, 7.114], [-4.698, 0.905, 5.5], [-9.396, -1.808, 5.5], [-7.83, -4.521, 5.5], [-6.264, -1.808, 5.5], [-12.529, -1.808, 5.5], [-3.132, -1.808, 5.5], [-7.83, 0.905, 5.5], [-9.398, -3.617, 5.5], [-7.832, -0.905, 5.5], [-6.265, -3.617, 5.5], [-4.699, -0.905, 5.5], [-10.964, -0.905, 5.5], [-1.567, -0.905, 5.5], [-6.265, 1.808, 5.5], [-7.123, -1.635, 16.474], [-4.962, -0.02, 16.486], [-9.366, -3.617, 16.414], [-4.648, -2.696, 16.986], [-2.494, -1.087, 16.475], [-6.834, -4.284, 16.498], [-10.022, -1.086, 16.497], [-7.8, 0.906, 16.437], [-12.2, -2.66, 16.486], [-8.843, -2.093, 18.815], [-6.753, -0.278, 18.853], [-10.929, -3.912, 18.812], [-6.282, -2.995, 18.987], [-4.109, -1.145, 18.991], [-8.31, -4.806, 18.815], [-11.425, -1.242, 18.992], [-9.35, 0.614, 18.851], [-13.546, -3.009, 18.856], [-10.406, -2.397, 21.25], [-8.318, -0.588, 21.25], [-6.229, 1.22, 21.25], [-7.796, -3.301, 21.25], [-5.707, -1.493, 21.25], [-3.619, 0.316, 21.25], [-5.185, -4.205, 21.25], [-3.097, -2.397, 21.25], [-1.009, -0.588, 21.25], [-7.273, -1.794, 23.554], [-5.185, 0.014, 23.554], [-9.362, -3.602, 23.554], [-4.663, -2.698, 23.554], [-2.575, -0.89, 23.554], [-6.751, -4.507, 23.554], [-9.884, -0.89, 23.554], [-7.796, 0.919, 23.554], [-11.972, -2.698, 23.554]]}, "structure_relaxed_by_DFT": {"cell_angstrom": [[-7.831, 2.713, 0.0], [-6.265, -5.425, 0.0], [0.0, 0.0, 29.054]], "elements": ["Hf", "Hf", "Hf", "Hf", "Hf", "Hf", "Hf", "B", "B", "B", "B", "B", "B", "B", "B", "B", "B", "B", "B", "B", "B", "Hf", "Hf", "Hf", "Hf", "Hf", "Hf", "Hf", "B", "B", "B", "B", "B", "B", "B", "B", "B", "B", "B", "B", "B", "B", "Hf", "Hf", "Hf", "Hf", "Hf", "Hf", "Hf", "B", "B", "B", "B", "B", "B", "B", "B", "B", "B", "B", "B", "B", "B", "Al", "Al", "Al", "Al", "Al", "Al", "Al", "Al", "Al", "Al", "Al", "Al", "Al", "Al", "Al", "Al", "Al", "Al", "Al", "Al", "Al", "Al", "Al", "Al", "Al", "Al", "Al", "Al", "Al", "Al", "Al", "Al", "Al", "Al", "Al", "Al"], "positions_angstrom": [[-10.926, -2.712, 14.039], [-9.375, 0.027, 14.048], [-7.847, -2.743, 14.039], [-6.296, 0.002, 14.048], [-4.697, -2.714, 14.168], [-3.149, 0.03, 14.039], [-7.816, 2.684, 14.047], [-4.702, 0.902, 12.37], [-9.397, -1.804, 12.369], [-7.826, -4.523, 12.369], [-6.26, -1.816, 12.387], [-12.525, -1.801, 12.387], [-3.14, -1.809, 12.387], [-7.83, 0.904, 12.354], [-9.395, -3.617, 12.351], [-7.827, -0.908, 12.371], [-6.254, -3.618, 12.386], [-4.702, -0.912, 12.386], [-10.965, -0.897, 12.387], [-1.569, -0.904, 12.371], [-6.261, 1.812, 12.371], [-10.964, -2.709, 10.643], [-9.399, 0.001, 10.643], [-7.826, -2.713, 10.643], [-6.263, -0.003, 10.644], [-4.698, -2.713, 10.653], [-3.134, -0.003, 10.643], [0.003, 0.002, 10.643], [-4.698, 0.904, 8.891], [-9.397, -1.808, 8.891], [-7.831, -4.521, 8.891], [-6.265, -1.808, 8.891], [-12.529, -1.808, 8.891], [-3.132, -1.808, 8.891], [-7.831, 0.904, 8.891], [-9.397, -3.617, 8.891], [-7.831, -0.904, 8.891], [-6.265, -3.617, 8.891], [-4.698, -0.904, 8.891], [-10.963, -0.904, 8.891], [-1.566, -0.904, 8.891], [-6.265, 1.808, 8.891], [-10.963, -2.713, 7.114], [-9.397, 0.0, 7.114], [-7.831, -2.713, 7.114], [-6.265, 0.0, 7.114], [-4.698, -2.713, 7.114], [-3.132, 0.0, 7.114], [0.0, 0.0, 7.114], [-4.698, 0.905, 5.5], [-9.396, -1.808, 5.5], [-7.83, -4.521, 5.5], [-6.264, -1.808, 5.5], [-12.529, -1.808, 5.5], [-3.132, -1.808, 5.5], [-7.83, 0.905, 5.5], [-9.398, -3.617, 5.5], [-7.832, -0.905, 5.5], [-6.265, -3.617, 5.5], [-4.699, -0.905, 5.5], [-10.964, -0.905, 5.5], [-1.567, -0.905, 5.5], [-6.265, 1.808, 5.5], [-7.166, -1.629, 16.487], [-4.971, -0.038, 16.494], [-9.386, -3.616, 16.417], [-4.68, -2.703, 17.013], [-2.508, -1.096, 16.485], [-6.853, -4.287, 16.497], [-10.065, -1.084, 16.498], [-7.818, 0.911, 16.435], [-12.214, -2.679, 16.487], [-8.857, -2.087, 18.881], [-6.766, -0.288, 18.916], [-10.935, -3.924, 18.887], [-6.279, -3.002, 19.042], [-4.118, -1.159, 19.041], [-8.307, -4.807, 18.882], [-11.433, -1.232, 19.037], [-9.356, 0.624, 18.912], [-13.538, -3.015, 18.919], [-10.401, -2.395, 21.316], [-8.313, -0.587, 21.316], [-6.225, 1.222, 21.316], [-7.791, -3.299, 21.316], [-5.703, -1.491, 21.316], [-3.615, 0.318, 21.316], [-5.181, -4.204, 21.316], [-3.093, -2.395, 21.316], [-1.004, -0.587, 21.316], [-7.269, -1.792, 23.62], [-5.181, 0.016, 23.62], [-9.357, -3.601, 23.62], [-4.659, -2.696, 23.62], [-2.57, -0.888, 23.62], [-6.747, -4.505, 23.62], [-9.879, -0.888, 23.62], [-7.791, 0.92, 23.62], [-11.968, -2.696, 23.62]]}, "work_of_adhesion_is_capped": "The calculated work to part is larger than the metal's own work of cohesion, so the work of adhesion is the latter. The work to part is the interface's, and a margin of under about 0.1 J/m² doesn't settle which would break first.", "run_times": ["search of a film's placings with PET-MAD (99 atoms): 39 s on 16 vCPUs (AMD EPYC).", "r²SCAN+rVV10 relaxation of a slab, 5 runs (36 to 99 atoms): 21 to 171 s each on 16 vCPUs (AMD EPYC)."]}